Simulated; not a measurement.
{"formula": "CaMg2P2", "space_group": "P-3m1", "property": "band gap under pressure", "method": {"name": "r²SCAN, from cells of slightly less and more volume with the shape and atoms relaxed, at 0 K", "program": "dft", "known_error": "In our tests of r²SCAN on nine mostly stiff crystals without moments, the gap's dE/d ln V was on average 1.0 eV from the measured one and its dE/dP 7 meV per GPa, though a soft crystal's error per GPa can be many times that."}, "notes": ["The remaining notes are on the crystal's structure and ground state.", "The gap in r²SCAN is typically 20 to 30% too narrow, by our tests."], "caution": "Some of these results are doubtful; see the notes after them.", "values": {"gap_slope_with_pressure_meV_per_GPa": -24.5, "gap_slope_with_log_volume_eV": 1.49, "least_direct_gap_slope_with_log_volume_eV": -0.51, "hydrostatic_bulk_modulus_GPa": 61.0}, "structure": {"cell": {"a": 4.231, "c": 6.948}, "sites": [["Ca", "1a", 0, 0, 0], ["Mg", "2d", "1/3", "2/3", 0.3651], ["P", "2d", "1/3", "2/3", 0.7463]], "relaxed_in": "r²SCAN", "starting_structure": "a calculated one, made by putting other elements into a structure from the Materials Project or the Crystallography Open Database and relaxing it with the learned potential PET-OMat"}, "ground_state": {"method": "r²SCAN", "program": "dft", "energy_above_hull_meV_per_atom": 0, "band_gap_eV": 1.76, "magnetic_order": "none"}, "notes_on_the_results": {"notes": ["With 2% less and more volume (steps of 0.02 in ln V), and the shape and atoms relaxed, the pressure changes by +1.27 and −1.17 GPa, which is a bulk modulus of 61.0 GPa. Each 1% of volume changes a by 0.30% and c by 0.41%.", "The r²SCAN gap changes by −30 meV when squeezed and by +29 meV when stretched, so dE/d ln V is 1.49 eV and dE/dP is −24.5 meV per GPa.", "The least direct gap changes by +10 meV when squeezed and by −10 meV when stretched, so its dE/d ln V is −0.51 eV and its dE/dP is 8.3 meV per GPa.", "A slope of under 1 eV in the volume is within the method's error, so even its sign is unsure."]}, "run_times": {"this_property": ["r²SCAN relaxation in a fixed cell, 5 runs (5 atoms, 450 k-points): from 9 s (1 step) to 15 s (4 steps) on 4 vCPUs (AMD EPYC), summing to 61 s.", "r²SCAN single point with band energies, 3 runs (5 atoms, bands at 47 k-points): from 8 s (144 k-points) to 8 s (108 k-points) on 4 vCPUs (AMD EPYC), summing to 24 s.", "Together these used 5.7 vCPU-minutes."]}}